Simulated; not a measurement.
{"formula": "Ti6SiC4", "space_group": "Cmcm", "property": "relaxed structure and formation energy", "method": {"name": "r²SCAN", "program": "dft", "known_error": "On alloys and other crystals with few anions or none in our tests, it missed measured formation enthalpies by 0.05 eV per atom and volumes by 1.5% on average. Its competing phases and elements may have used one too. Put on one zero, their energies agreed within 0.13 meV per atom in nine of ten, but about one magnetic run in fifty ended in another state."}, "notes": ["A learned potential took the relaxation's first steps, and DFT finished it. No distortion of lower symmetry was looked for, except any that an order of spins or orbitals brings, so the crystal may be unstable against one.", "The hull is built from a list of measured and predicted phases of these elements, in the same method. Most of those were relaxed by a learned potential and then loosely by DFT, which in a few left the potential's cell as it was.", "In our tests the cohesive energies of 22 transition metals missed by 0.4 eV per atom on average, and a compound carries its elements' errors in proportion.", "The states at the Fermi level are averaged over about 0.1 eV.", "A label such as Ti1 counts that element's sites, in the structure's order.", "The formation energy is relative to ω-Ti (lower in r²SCAN than its usual form), diamond Si and graphite.", "Our list of phases has no other structure of this formula, so none was compared."], "structure": {"cell": {"a": 3.111, "b": 10.301, "c": 16.178}, "sites": [["Ti", "4a", 0, 0, 0], ["Ti", "4c", 0, 0.1447, 0.25], ["Ti", "8f", 0, 0.274, 0.5781], ["Ti", "8f", 0, 0.4633, 0.1495], ["Si", "4c", 0, 0.8392, 0.25], ["C", "8f", 0, 0.0909, 0.1223], ["C", "8f", 0, 0.3612, 0.0403]], "relaxed_in": "r²SCAN", "before_relaxation": {"source": "a calculated one from the Alexandria database", "space_group": "Cmcm", "cell": {"a": 3.12, "b": 10.314, "c": 16.228}, "sites": [["Ti", "4a", 0, 0, 0], ["Ti", "4c", 0, 0.1452, 0.25], ["Ti", "8f", 0, 0.2739, 0.5781], ["Ti", "8f", 0, 0.4634, 0.1495], ["Si", "4c", 0, 0.8402, 0.25], ["C", "8f", 0, 0.0918, 0.1222], ["C", "8f", 0, 0.3613, 0.0403]]}}, "values": {"formation_energy_eV_per_atom": -0.95, "energy_above_hull_meV_per_atom": 3, "cohesive_energy_eV_per_atom": 6.7, "band_gap_eV": 0.0, "states_at_fermi_level_per_eV_per_atom": 0.3, "unenhanced_sommerfeld_coefficient_mJ_per_K2_per_mol_of_atoms": 0.72, "density_g_per_cm3": 4.66, "volume_Å3_per_atom": 11.78, "magnetic_order": "none", "dimensions_of_bonding": 3, "is_polar": false, "nearest_neighbours_Å": {"Ti–C": 2.06, "Ti–Si": 2.54}, "neighbours": {"Ti1": "6 C (2 at 2.19 and 4 at 2.21 Å) and 12 Ti at 2.90 to 3.11 Å [TiC₆ octahedron]", "Ti2": "2 C at 2.14 Å (150° apart), 2 Si at 2.54 Å and 10 Ti (4 at 2.93, 2 at 3.11 and 4 at 3.29 Å) [1 more Si at 3.15 Å]", "Ti3": "5 C (1 at 2.12, 2 at 2.18 and 2 at 2.21 Å), 12 Ti at 2.94 to 3.29 Å and 1 Si at 3.02 Å", "Ti4": "3 C (1 at 2.06 and 2 at 2.08 Å), 2 Si at 2.59 Å and 10 Ti at 2.90 to 3.25 Å", "Si": "8 Ti (2 at 2.54, 4 at 2.59 and 2 at 3.02 Å)", "C1 and C2": "6 Ti at 2.06 to 2.21 Å"}, "shortest_distances_of_other_pairs_Å": {"Si–Si": 3.11}, "lowest_mixture_of_other_formulas": [{"formula": "Ti6C5", "space_group": "C2/m", "share_of_atoms": 0.7, "formation_energy_eV_per_atom": -0.984, "structure_is_from": "Alexandria"}, {"formula": "Ti5Si3C", "space_group": "P6_3/mcm", "share_of_atoms": 0.245, "formation_energy_eV_per_atom": -0.871, "structure_is_from": "the Materials Project"}, {"formula": "Ti3SiC2", "space_group": "P6_3/mmc", "share_of_atoms": 0.054, "formation_energy_eV_per_atom": -0.928, "structure_is_from": "the Materials Project"}], "energy_above_that_mixture_meV_per_atom": 3}, "notes_on_the_results": {"notes": ["The relaxed crystal is itself among the listed phases, one from Alexandria.", "No lower state came from starting with parallel or opposed spins."]}, "run_times": {"relaxation_and_ground_state": ["The learned potential PET-MAD, first guess at the structure, which DFT may not use (22 atoms): 16 s on 4 vCPUs (AMD EPYC).", "r²SCAN single point, 2 runs (22 atoms): 20 s (40 k-points, spin-polarised) and 22 s (160 k-points, light settings) on 4 vCPUs (AMD EPYC).", "r²SCAN single point, 8 runs: from 10 s (22 atoms, 160 k-points, spin-polarised, light settings) to 48 s (44 atoms, 80 k-points, spin-polarised, light settings) on 16 vCPUs (AMD EPYC), summing to 3.5 min.", "r²SCAN relaxation (22 atoms, 160 k-points, 5 steps): 14 s on 16 vCPUs (AMD EPYC).", "r²SCAN single point with band energies (22 atoms, 216 k-points, bands at 170 k-points): 19 s on 16 vCPUs (AMD EPYC).", "Together these used 69 vCPU-minutes."]}}